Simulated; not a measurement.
{"formula": "MgPd14Sn", "space_group": "P4/mmm", "property": "electric field gradients and quadrupole couplings", "method": {"name": "r²SCAN", "program": "our DFT code", "known_error": "In our tests on 74 crystals, 83 quadrupole couplings of various elements lay typically 10% from the measured ones, and within 25% four times in five, though small ones can be far off."}, "notes": ["The gradients are for atoms at rest. Vzz is the tensor's principal value of largest size. A coupling is the size of eQVzz/h, for the isotope's tabulated quadrupole moment Q (Stone, IAEA, INDC(NDS)-0833, 2021). A site's number counts its element's sites in the structure's order.", "Spin–orbit coupling is left out, which can move the gradients at and beside Sn. In our tests it moved some heavy elements' by next to nothing, and Bi's in Bi₂Se₃ by over half."], "caution": "Some of these results are doubtful; see the notes after them.", "values": {"sites": {"Mg": {"Vzz_1e21_V_per_m2": -0.27, "asymmetry": 0.0, "Vzz_axis": "along c", "isotope": "25Mg", "quadrupole_coupling_size_MHz": 1.31, "highest_NQR_line_MHz": 0.394}, "Pd1": {"Vzz_1e21_V_per_m2": -3.27, "asymmetry": 0.0, "isotope": "105Pd", "quadrupole_coupling_size_MHz": 52.2, "highest_NQR_line_MHz": 15.7}, "Pd2": {"Vzz_1e21_V_per_m2": -3.91, "asymmetry": 0.0, "isotope": "105Pd", "quadrupole_coupling_size_MHz": 62.3, "highest_NQR_line_MHz": 18.7}, "Pd3": {"Vzz_1e21_V_per_m2": null}, "Pd4": {"Vzz_1e21_V_per_m2": -3.85, "asymmetry": 0.36, "isotope": "105Pd", "quadrupole_coupling_size_MHz": 61.4, "highest_NQR_line_MHz": 18.0}, "Pd5": {"Vzz_1e21_V_per_m2": 1.52, "asymmetry": 0.35, "isotope": "105Pd", "quadrupole_coupling_size_MHz": 24.3, "highest_NQR_line_MHz": 7.13}, "Sn": {"Vzz_1e21_V_per_m2": -1.77, "asymmetry": 0.0}}}, "structure": {"cell": {"a": 5.576, "c": 7.838}, "sites": [["Mg", "1a", 0, 0, 0], ["Pd", "1b", 0, 0, 0.5], ["Pd", "1d", 0.5, 0.5, 0.5], ["Pd", "2e", 0, 0.5, 0.5], ["Pd", "2f", 0, 0.5, 0], ["Pd", "8r", 0.2493, 0.2493, 0.2498], ["Sn", "1c", 0.5, 0.5, 0]], "relaxed_in": "r²SCAN", "starting_structure": "a calculated one from the Alexandria database"}, "ground_state": {"method": "r²SCAN", "program": "our DFT code", "energy_above_hull_meV_per_atom": 12, "magnetic_order": "none"}, "notes_on_the_results": {"notes": ["In 10²¹ V/m², Vzz comes out as +0.12 (asymmetry 0.91) at Pd3. That isn't given as a value, since it changes much with the k-points.", "The gradient at Pd1, Pd2, Pd4 and Pd5 is what is left of large parts that cancel. In our repeats of gradients over 0.3 × 10²¹ V/m² that passed our other checks, our DFT code's and VASP's sizes differed by over a quarter at 3 of 36 sites of Pd and 12 of 55 of Pt.", "At Pd1, Pd2, Pd4, Pd5 and Sn, a coarser mesh of k-points may change the gradient by up to a quarter, or by 0.04 × 10²¹ V/m² where it is small.", "Where the asymmetry is near 1, Vzz's sign and axis say little."]}, "run_times": {"this_property": ["Our DFT code, r²SCAN single point with electric field gradients (16 atoms, 768 k-points): 23 s on 16 vCPUs (AMD EPYC).", "Our DFT code, r²SCAN single point with electric field gradients (16 atoms, 392 k-points): 42 s on 4 vCPUs (AMD EPYC).", "Together these used 8.9 vCPU-minutes."]}}